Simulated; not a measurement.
{"formula": "Sr2AgCuSe2F2", "space_group": "P-4m2", "property": "large polarons", "method": {"name": "r²SCAN, by Fröhlich's model and Feynman's solution of it, from the band masses, the Born charges and the vibrations at Γ", "program": "dft", "known_error": "In our tests on six simple semiconductors and halides, the electrons' coupling lay within 20% of the value that follows from measurements in five (listed by Devreese, arXiv:cond-mat/0004497) and was half of it in CuCl (whose measured phonon we took from memory), and holes, edges of d or f bands and compounds of Pb, Bi or Po weren't tested."}, "notes": ["The remaining notes are on the crystal's structure and ground state.", "r²SCAN puts Cu's and Ag's filled d levels too high, so such a compound's gap is typically 0.6 to 1.1 eV too narrow, and can close."], "structure": {"cell": {"a": 4.11, "c": 9.107}, "sites": [["Ag", "1a", 0, 0, 0], ["Sr", "2g", 0, 0.5, 0.3463], ["Cu", "1b", 0.5, 0.5, 0], ["Se", "2g", 0, 0.5, 0.815], ["F", "1c", 0.5, 0.5, 0.5], ["F", "1d", 0, 0, 0.5]], "relaxed_in": "r²SCAN", "starting_structure": "a calculated one from the Open Quantum Materials Database"}, "values": {"electron_frohlich_coupling": null, "electron_polaron_binding_meV": null, "electron_polaron_mass_m_e": null, "hole_frohlich_coupling": null, "hole_polaron_binding_meV": null, "hole_polaron_mass_m_e": null, "mean_longitudinal_polar_phonon_meV": null}, "ground_state": {"method": "r²SCAN", "program": "dft", "energy_above_hull_meV_per_atom": 29, "magnetic_order": "none"}, "notes_on_the_results": {"notes": ["A vibration at Γ is imaginary, at 22i cm⁻¹, so the crystal would distort. That vibration's kinetic energy is 32% Se, 28% Ag, 27% Cu and 11% Sr. The model can't be solved with that vibration. ε∞, which doesn't depend on the vibrations, is 5.19."]}, "run_times": {"this_property": ["r²SCAN DFPT Γ-point phonons, permittivity and Born charges with their ground state (8 atoms, 100 k-points, further k-points of its own for the field's response): 36 s on 16 vCPUs (AMD EPYC).", "r²SCAN DFPT Γ-point phonons with their ground state (8 atoms, 384 k-points): 42 s on 16 vCPUs (AMD EPYC).", "r²SCAN single point with band energies (8 atoms, 64 k-points, bands at 49 k-points): 24 s on 4 vCPUs (Intel Xeon).", "Together these used 22 vCPU-minutes."]}}